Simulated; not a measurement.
{"formula": "CuAsO4", "space_group": "C2/m", "property": "point defect", "of": {"defect": "C on O's site", "site": ["O", "4i", 0.4394, 0, 0.1384]}, "method": {"name": "HSE06 supercell at one k-point, with the atoms held where r²SCAN+rVV10 left them after a search in PBEsol, and corrected for its size", "program": "VASP 6.6.1, with our DFT code for the band gap and the permittivities, and pydefect 0.10.1 for the correction"}, "notes": ["Charges from +4 to −2 were calculated, in a supercell of 72 atoms whose images lie 9.6 Å apart. There, at one mean-value k-point, away from Γ, VASP relaxed 24 defect structures with PBEsol, and then, with r²SCAN+rVV10, the best at each charge that the defect held. A relaxation stops, often at its first step in the second functional, once it is predicted to gain under 4 meV more in the first or 8 meV in the second, and that gain is counted. One that runs out of steps may have up to 50 meV left. The size correction (after Kumagai and Oba) uses a static permittivity of 4.5 to 18.0 by axis. Of two sites it is on the one that is lowest at a charge of −2, by 2.08 eV in PBEsol. Its other charges were started only there, and on another site its levels may differ.", "The remaining notes are on the crystal's structure and ground state.", "In our tests on oxides and fluorides of Cu or Ag that is beyond divalent, the gap in r²SCAN+rVV10 was typically 45 to 65% narrower than HSE06's, which may itself be too wide."], "caution": "Some of these results are doubtful; see the notes after them.", "values": {"stable_charges": null, "transition_levels": null}, "structure": {"cell": {"a": 9.242, "b": 2.711, "c": 5.917, "beta": 122.2}, "sites": [["Cu", "2a", 0, 0, 0], ["As", "2d", 0, 0.5, 0.5], ["O", "4i", 0.1514, 0, 0.586], ["O", "4i", 0.4394, 0, 0.1384]], "relaxed_in": "r²SCAN+rVV10", "starting_structure": "a calculated one from the Alexandria database"}, "ground_state": {"method": "r²SCAN+rVV10", "program": "our DFT code", "energy_above_hull_meV_per_atom": 95, "magnetic_order": "none"}, "notes_on_the_results": {"notes": ["VASP then ran HSE06 on five of the defect's structures and on the perfect cell, with the atoms held. Those are the states that were stable in r²SCAN or might become so, and the hybrid hasn't tested any other charge. The valence-band top is the perfect cell's highest level, moved by r²SCAN's step from its k-point to the true top, and the gap of 2.1 eV is HSE06's by our DFT code.", "Its levels in HSE06 aren't settled, since not every run finished soundly.", "Counting from the valence-band top, the study from r²SCAN+rVV10's energies, in the same gap, has (+3/+2) at 0.76 eV; (+2/+1) at 1.15 eV; (+1/0) at 1.80 eV. Not all of that study's levels are settled.", "These further numbers aren't settled. By HSE06's own states, at +4, +3, +2 and +1, (+3/+2) lies 0.17 eV above the valence-band top, and (+2/+1) lies 0.96 eV below the conduction-band bottom.", "The remaining notes are on the crystal's structure and ground state.", "Another structure of this formula, one built by analogy with a form of AuAsO₄, in space group C2/c, lies 16 meV per atom below the crystal."], "on_the_method": {"known_error": "Only two deep acceptors' levels were checked, which were 0.06 and 0.13 eV deeper than measured."}}, "run_times": {"this_property": ["Our DFT code, r²SCAN single point, 2 runs (6 atoms): 6 s (144 k-points) and 8 s (675 k-points) on 4 vCPUs (AMD EPYC).", "Our DFT code, r²SCAN single point with band energies, 3 runs (6 atoms, 400 k-points): from 7 s (bands at 33 k-points) to 16 s (bands at 498 k-points) on 4 vCPUs (AMD EPYC), summing to 31 s.", "Our DFT code, HSE06 single point with band energies (6 atoms, 240 k-points, bands at 5 k-points): 69 s on 16 vCPUs (AMD EPYC).", "Our DFT code, r²SCAN single point with band energies (6 atoms, 288 k-points, bands at 4 k-points): 8 s on 4 vCPUs (AMD EPYC).", "Our DFT code, r²SCAN DFPT Γ-point phonons, permittivity and Born charges with their ground state (6 atoms, 400 k-points, further k-points of its own for the field's response): 18 s on 16 vCPUs (AMD EPYC).", "pydefect, finite-size charge corrections, 29 runs: 2 to 4 s each on 4 vCPUs, summing to 75 s.", "Its runs, timed or not, include those on the perfect crystal, and the semilocal search for the defect's structures."]}}